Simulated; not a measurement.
{"material": "Re₃B on diamond(001)", "family": "contacts to diamond", "design": {"semiconductor": "diamond", "face": "(001)", "contact": "Re3B", "termination": null}, "name": "Re₃B on diamond(001)", "semiconductor": "diamond", "semiconductor_face": "(001)", "contact": "Re3B", "contact_structure": "relaxed from COD 1511311", "contact_space_group": "Cmcm", "spin": "none, so any magnetic order is left out", "terminating_element": null, "segregated_element": null, "method": "Periodic cells of alternating semiconductor and contact, each with two interfaces and its own orientation of the contact, which takes the strain. The learned potential PET-MAD chose each cell's endings and arrangement. Our DFT code then relaxed all but the semiconductor's middle in r²SCAN (PAW, 480 eV). A barrier joins r²SCAN's Fermi level to the bulk's HSE06 band edges through the electrostatic potential in that middle, with spin–orbit coupling in the valence edge. It and the interface energy are means of the cell's two interfaces. The interface energy is against the bulk semiconductor and the strained contact, whose strain energy is the learned potential's, at the chemical potentials given, which are in the middle of any range that is left free, and against the pure element for any added atoms. That with no reservoir has each cell at the potentials that favour it least, of those that the two crystals allow. A relaxation has settled once its forces are under 0.12 eV/Å and the next step promises under 0.03 eV, or once they are under 0.35 eV/Å and two steps have gained under 0.03 eV.", "check_against_measurements": {"summary": "This method failed its comparison with measurements on such contacts. Against published hole barriers of 38 contacts on bare or terminated diamond, it was 0.62 eV off (root mean square), and 0.31 eV too high on average. The difference between two contacts or terminations was 0.66 eV off, which ties with the 0.67 eV of predicting none. Compounds and interface energies are unchecked. That comparison came before terminated faces were made to keep their order, and a rerun of most of those cases was no better. The calculated gap is 5.30 eV, against a measured 5.47 (as quoted by Baumann and Nemanich, Journal of Applied Physics 83, 2072, 1998). So these values are this method's, and aren't known to be a real contact's.", "properties": {}}, "notes": ["with one cell, the barrier is that of the arrangement found, and another search could give a different one", "every interface is clean and at 0 K; the search lets the outer 3 to 4 Å of each crystal mix, which for a reactive metal can take up most or all of the contact, as that may be only 11 Å thick", "the search is short and can miss the lowest arrangement, and the barriers have no image lowering or band bending", "the k-mesh is shifted to leave out the zone's centre, so states at a band's very edge aren't sampled; a negative barrier means that the Fermi level lies in the band, and its size is rough", "VASP supplied the band edges' small steps from the k-mesh to the true extrema, and the spin–orbit shift"], "electron_barrier_eV": 4.31, "hole_barrier_eV": 0.98, "hse06_band_gap_eV": 5.3, "interface_energy_J_per_m2": 4.33, "interface_energy_with_no_reservoir_J_per_m2": 4.33, "values_are": "means over the cells", "cells_without_a_result": 0, "barrier_standard_error_eV": 0.14, "barrier_standard_error_is": "from the 0.14 eV by which such a contact's cells usually scatter", "chemical_potentials_against_the_elements_eV": {"C": 0.0, "Re": -0.15, "B": -0.45}, "cells": [{"contact_face": "(021)", "contact_strains_percent": [4.5, -3.2], "area_angstrom2": 50.7, "formula": "C157B16Re48", "electron_barrier_eV": 4.31, "hole_barrier_eV": 0.98, "interface_energy_J_per_m2": 4.33, "rough_electron_barriers_at_the_semiconductors_upper_and_lower_faces_from_the_field_in_its_middle_eV": [4.42, 4.21], "k_mesh": [6, 4, 1], "largest_force_eV_per_angstrom": 0.281, "relaxation_settled": true, "thickest_mixed_layer_angstrom": 0.0, "contact_atoms": 64, "contact_atoms_over_3.6_angstrom_from_the_semiconductors": 44, "structure_from_the_learned_potential": {"lattice_angstrom": [[2.518, 5.035, 0.0], [-7.553, 5.035, 0.0], [-3.367, 1.779, 33.693]], "species": ["Re", "Re", "B", "B", "Re", "Re", "Re", "Re", "Re", "Re", "Re", "Re", "B", "B", "Re", "Re", "C", "C", "C", "C", "C", "C", "C", "C", "C", "C", "C", "C", "C", "C", "C", "C", "C", "C", "C", "C", "C", "C", "C", "C", "C", "C", "C", "C", "C", "C", "C", "C", "C", "C", "C", "C", "C", "C", "C", "C", "C", "C", "C", "C", "C", "C", "C", "C", "C", "C", "C", "C", "C", "C", "C", "C", "C", "C", "C", "C", "C", "C", "C", "C", "C", "C", "C", "C", "C", "C", "C", "C", "C", "C", "C", "C", "C", "C", "C", "C", "C", "C", "C", "C", "C", "C", "C", "C", "C", "C", "C", "C", "C", "C", "C", "C", "C", "C", "C", "C", "C", "C", "C", "C", "C", "C", "C", "C", "C", "C", "C", "C", "C", "C", "C", "C", "C", "C", "C", "C", "C", "C", "C", "C", "C", "C", "C", "C", "C", "C", "C", "C", "C", "C", "C", "C", "C", "C", "C", "C", "C", "C", "C", "C", "C", "C", "C", "C", "C", "C", "C", "C", "C", "C", "C", "C", "C", "Re", "Re", "B", "B", "Re", "Re", "Re", "Re", "Re", "Re", "Re", "B", "Re", "B", "Re", "Re", "Re", "Re", "B", "B", "Re", "Re", "Re", "Re", "Re", "Re", "Re", "Re", "B", "B", "Re", "Re", "Re", "Re", "B", "B", "Re", "Re", "Re", "Re", "Re", "Re", "Re", "Re", "B", "B", "Re", "Re"], "cartesian_positions_angstrom": [[1.623, 5.108, -12.996], [0.338, 2.535, -12.99], [-3.317, 4.275, -12.263], [-2.03, 6.819, -12.247], [-2.349, 2.285, -12.165], [-1.116, 4.804, -12.144], [-5.858, 5.357, -12.057], [-4.624, 7.877, -12.037], [-3.354, 5.913, -10.793], [0.911, 3.852, -10.707], [-4.573, 3.397, -10.664], [-0.348, 1.278, -10.586], [-4.359, 9.191, -10.325], [-5.588, 6.64, -10.267], [-0.65, 6.223, -9.834], [-1.833, 3.633, -9.824], [-3.681, 8.852, -8.963], [-6.323, 6.36, -8.911], [-3.736, 6.278, -8.881], [-3.642, 3.766, -8.803], [1.16, 3.781, -8.781], [-1.402, 1.231, -8.768], [-3.768, 7.57, -8.099], [-6.251, 5.059, -8.079], [-1.238, 5.035, -8.039], [-3.773, 5.055, -8.003], [1.22, 2.525, -8.002], [-3.734, 2.537, -7.986], [-1.293, 2.47, -7.964], [1.256, 5.006, -7.953], [-2.496, 7.54, -7.156], [-2.488, 5.057, -7.139], [-5.034, 7.566, -7.133], [-7.531, 5.03, -7.122], [-5.024, 5.048, -7.122], [-0.033, 2.53, -7.103], [-0.021, 5.006, -7.099], [-2.516, 2.507, -7.078], [-5.036, 3.778, -6.244], [-5.02, 8.813, -6.236], [-2.515, 6.302, -6.243], [-5.024, 6.303, -6.243], [0.01, 1.254, -6.225], [-2.515, 3.78, -6.219], [-0.012, 3.769, -6.204], [-0.012, 6.282, -6.203], [-3.772, 8.81, -5.344], [-3.772, 6.296, -5.343], [-3.778, 3.78, -5.344], [1.265, 3.777, -5.335], [-1.264, 3.773, -5.326], [-1.269, 6.29, -5.333], [-1.258, 1.25, -5.338], [-6.282, 6.3, -5.346], [-3.775, 7.554, -4.45], [-3.777, 5.035, -4.452], [-6.289, 5.042, -4.451], [1.261, 2.518, -4.449], [-1.258, 7.551, -4.45], [-1.264, 2.511, -4.446], [1.262, 5.039, -4.444], [-1.264, 5.03, -4.443], [-5.036, 7.553, -3.561], [-7.553, 5.036, -3.561], [-2.518, 5.036, -3.561], [-2.518, 7.553, -3.561], [-5.036, 5.036, -3.561], [0.0, 2.518, -3.561], [0.0, 5.036, -3.561], [-2.518, 2.518, -3.561], [-5.036, 8.812, -2.67], [0.0, 1.259, -2.67], [-2.518, 6.294, -2.67], [-5.036, 3.777, -2.67], [-5.036, 6.294, -2.67], [0.0, 3.777, -2.67], [0.0, 6.294, -2.67], [-2.518, 3.777, -2.67], [-3.777, 6.294, -1.78], [-3.777, 8.812, -1.78], [-1.259, 3.777, -1.78], [-1.259, 6.294, -1.78], [-3.777, 3.777, -1.78], [-6.294, 6.294, -1.78], [1.259, 3.777, -1.78], [-1.259, 1.259, -1.78], [-3.777, 7.553, -0.89], [-6.294, 5.036, -0.89], [-1.259, 5.036, -0.89], [-3.777, 2.518, -0.89], [-3.777, 5.036, -0.89], [-6.294, 7.553, -0.89], [1.259, 5.036, -0.89], [-1.259, 2.518, -0.89], [-2.518, 5.036, 0.0], [-2.518, 7.553, 0.0], [0.0, 2.518, 0.0], [0.0, 5.036, 0.0], [-2.518, 2.518, 0.0], [-5.036, 5.036, 0.0], [-5.036, 7.553, 0.0], [-7.553, 5.036, 0.0], [-2.518, 6.294, 0.89], [-5.036, 3.777, 0.89], [0.0, 3.777, 0.89], [0.0, 6.294, 0.89], [-2.518, 3.777, 0.89], [-5.036, 6.294, 0.89], [-5.036, 8.812, 0.89], [0.0, 1.259, 0.89], [-1.259, 3.777, 1.78], [-1.259, 6.294, 1.78], [-6.294, 6.294, 1.78], [1.259, 3.777, 1.78], [-1.259, 1.259, 1.78], [-3.777, 3.777, 1.78], [-3.777, 6.294, 1.78], [-3.777, 8.812, 1.78], [-1.259, 5.036, 2.67], [-1.259, 7.553, 2.67], [-6.294, 7.553, 2.67], [1.259, 5.036, 2.67], [-1.259, 2.518, 2.67], [-3.777, 5.036, 2.67], [-3.777, 7.553, 2.67], [-6.294, 5.036, 2.67], [0.0, 2.518, 3.561], [0.0, 5.036, 3.561], [-5.036, 5.036, 3.561], [-5.036, 7.553, 3.561], [-7.553, 5.036, 3.561], [-2.518, 2.518, 3.561], [-2.518, 5.036, 3.561], [-2.518, 7.553, 3.561], [0.001, 3.778, 4.435], [0.007, 6.296, 4.438], [-2.521, 3.786, 4.441], [0.009, 1.25, 4.449], [-5.032, 8.798, 4.452], [-2.515, 6.308, 4.455], [-5.035, 6.289, 4.467], [-5.031, 3.777, 4.468], [-1.259, 3.8, 5.301], [-1.251, 1.256, 5.309], [1.26, 3.741, 5.32], [-1.244, 6.313, 5.327], [-3.777, 6.308, 5.365], [-3.76, 3.785, 5.361], [-6.302, 6.278, 5.367], [-3.79, 8.817, 5.372], [-1.26, 2.568, 6.161], [1.268, 4.975, 6.167], [-1.238, 5.069, 6.205], [-3.738, 2.529, 6.253], [1.226, 2.483, 6.251], [-3.742, 5.043, 6.251], [-6.312, 5.024, 6.281], [-3.795, 7.569, 6.269], [0.049, 5.004, 7.052], [-0.069, 2.522, 7.096], [-2.437, 2.515, 7.112], [-2.468, 5.113, 7.126], [-2.503, 7.582, 7.136], [-5.01, 5.032, 7.156], [2.449, 5.002, 7.192], [-5.117, 7.521, 7.22], [0.422, 6.273, 7.848], [-0.461, 1.269, 7.891], [-0.151, 3.794, 7.926], [-4.91, 3.784, 7.954], [-2.434, 6.335, 7.991], [-5.088, 6.227, 8.074], [-5.194, 8.771, 8.082], [-2.113, 3.929, 8.903], [-0.961, 6.407, 9.411], [-5.825, 5.907, 9.438], [-4.679, 8.448, 9.504], [-3.661, 6.277, 9.789], [0.596, 4.107, 9.867], [-4.907, 3.723, 9.918], [-0.799, 1.639, 9.908], [-6.956, 4.748, 11.208], [-5.75, 7.226, 11.226], [-2.913, 2.808, 11.463], [-0.68, 3.231, 11.392], [-1.687, 5.217, 11.489], [0.515, 5.756, 11.428], [-4.379, 5.024, 12.198], [-3.17, 7.501, 12.212], [0.824, 4.119, 12.887], [-0.437, 1.594, 12.879], [-4.038, 3.28, 13.5], [-2.756, 5.777, 13.528], [-1.83, 3.778, 13.802], [-0.578, 6.313, 13.747], [-6.592, 4.444, 13.889], [-5.344, 6.964, 13.897], [-3.968, 4.798, 15.11], [-2.706, 7.317, 15.106], [1.366, 5.435, 15.258], [0.113, 2.915, 15.27], [-6.498, 5.95, 15.518], [-5.235, 8.475, 15.515], [-1.327, 5.141, 16.112], [-2.593, 2.615, 16.116], [-6.103, 4.21, 16.821], [-4.842, 6.73, 16.818], [-0.906, 3.382, 17.378], [0.356, 5.894, 17.381], [1.293, 3.904, 17.642], [0.034, 1.383, 17.64], [-3.47, 4.554, 17.822], [-2.215, 7.071, 17.82], [-0.84, 4.906, 18.985], [-2.084, 2.385, 18.985], [-5.592, 5.559, 19.191], [-4.334, 8.068, 19.191], [-3.395, 6.072, 19.436], [-4.673, 3.565, 19.408], [1.812, 5.223, 20.007], [0.554, 2.713, 19.993]]}, "structure_relaxed_in_r2scan": {"lattice_angstrom": [[2.518, 5.035, 0.0], [-7.553, 5.035, 0.0], [-3.1, 1.759, 33.677]], "species": ["Re", "Re", "B", "B", "Re", "Re", "Re", "Re", "Re", "Re", "Re", "Re", "B", "B", "Re", "Re", "C", "C", "C", "C", "C", "C", "C", "C", "C", "C", "C", "C", "C", "C", "C", "C", "C", "C", "C", "C", "C", "C", "C", "C", "C", "C", "C", "C", "C", "C", "C", "C", "C", "C", "C", "C", "C", "C", "C", "C", "C", "C", "C", "C", "C", "C", "C", "C", "C", "C", "C", "C", "C", "C", "C", "C", "C", "C", "C", "C", "C", "C", "C", "C", "C", "C", "C", "C", "C", "C", "C", "C", "C", "C", "C", "C", "C", "C", "C", "C", "C", "C", "C", "C", "C", "C", "C", "C", "C", "C", "C", "C", "C", "C", "C", "C", "C", "C", "C", "C", "C", "C", "C", "C", "C", "C", "C", "C", "C", "C", "C", "C", "C", "C", "C", "C", "C", "C", "C", "C", "C", "C", "C", "C", "C", "C", "C", "C", "C", "C", "C", "C", "C", "C", "C", "C", "C", "C", "C", "C", "C", "C", "C", "C", "C", "C", "C", "C", "C", "C", "C", "C", "C", "C", "C", "C", "C", "Re", "Re", "B", "B", "Re", "Re", "Re", "Re", "Re", "Re", "Re", "B", "Re", "B", "Re", "Re", "Re", "Re", "B", "B", "Re", "Re", "Re", "Re", "Re", "Re", "Re", "Re", "B", "B", "Re", "Re", "Re", "Re", "B", "B", "Re", "Re", "Re", "Re", "Re", "Re", "Re", "Re", "B", "B", "Re", "Re"], "cartesian_positions_angstrom": [[1.483, 5.07, -13.026], [0.209, 2.538, -13.013], [-3.435, 4.243, -12.385], [-2.172, 6.79, -12.367], [-2.465, 2.24, -12.133], [-1.224, 4.784, -12.134], [-6.008, 5.354, -12.114], [-4.739, 7.859, -12.092], [-3.46, 5.864, -10.86], [0.806, 3.834, -10.729], [-4.674, 3.353, -10.784], [-0.476, 1.264, -10.618], [-4.458, 9.112, -10.305], [-5.781, 6.634, -10.334], [-0.819, 6.138, -9.734], [-1.922, 3.548, -9.899], [-3.721, 8.85, -8.956], [-6.306, 6.36, -8.914], [-3.657, 6.278, -8.898], [-3.651, 3.782, -8.814], [1.14, 3.791, -8.785], [-1.429, 1.234, -8.76], [-3.758, 7.568, -8.109], [-6.264, 5.065, -8.085], [-1.243, 5.047, -8.002], [-3.758, 5.062, -8.022], [1.232, 2.527, -8.023], [-3.757, 2.561, -8.0], [-1.304, 2.475, -7.968], [1.245, 5.011, -7.961], [-2.507, 7.544, -7.149], [-2.492, 5.042, -7.13], [-5.03, 7.556, -7.143], [-7.54, 5.029, -7.121], [-5.026, 5.064, -7.134], [-0.031, 2.524, -7.111], [-0.024, 4.997, -7.088], [-2.529, 2.518, -7.089], [-5.031, 3.782, -6.256], [-5.017, 8.806, -6.247], [-2.515, 6.3, -6.235], [-5.029, 6.307, -6.245], [-0.002, 1.254, -6.23], [-2.524, 3.78, -6.216], [-0.011, 3.76, -6.206], [-0.01, 6.29, -6.21], [-3.767, 8.81, -5.352], [-3.776, 6.297, -5.346], [-3.782, 3.785, -5.34], [1.265, 3.767, -5.343], [-1.266, 3.775, -5.328], [-1.262, 6.294, -5.335], [-1.264, 1.246, -5.33], [-6.291, 6.297, -5.346], [-3.773, 7.555, -4.455], [-3.778, 5.039, -4.45], [-6.292, 5.032, -4.457], [1.263, 2.515, -4.452], [-1.261, 7.554, -4.45], [-1.262, 2.515, -4.446], [1.261, 5.023, -4.449], [-1.263, 5.035, -4.444], [-5.036, 7.553, -3.561], [-7.553, 5.036, -3.561], [-2.518, 5.036, -3.561], [-2.518, 7.553, -3.561], [-5.036, 5.036, -3.561], [0.0, 2.518, -3.561], [0.0, 5.036, -3.561], [-2.518, 2.518, -3.561], [-5.036, 8.812, -2.67], [0.0, 1.259, -2.67], [-2.518, 6.294, -2.67], [-5.036, 3.777, -2.67], [-5.036, 6.294, -2.67], [0.0, 3.777, -2.67], [0.0, 6.294, -2.67], [-2.518, 3.777, -2.67], [-3.777, 6.294, -1.78], [-3.777, 8.812, -1.78], [-1.259, 3.777, -1.78], [-1.259, 6.294, -1.78], [-3.777, 3.777, -1.78], [-6.294, 6.294, -1.78], [1.259, 3.777, -1.78], [-1.259, 1.259, -1.78], [-3.777, 7.553, -0.89], [-6.294, 5.036, -0.89], [-1.259, 5.036, -0.89], [-3.777, 2.518, -0.89], [-3.777, 5.036, -0.89], [-6.294, 7.553, -0.89], [1.259, 5.036, -0.89], [-1.259, 2.518, -0.89], [-2.518, 5.036, 0.0], [-2.518, 7.553, 0.0], [0.0, 2.518, 0.0], [0.0, 5.036, 0.0], [-2.518, 2.518, 0.0], [-5.036, 5.036, 0.0], [-5.036, 7.553, 0.0], [-7.553, 5.036, 0.0], [-2.518, 6.294, 0.89], [-5.036, 3.777, 0.89], [0.0, 3.777, 0.89], [0.0, 6.294, 0.89], [-2.518, 3.777, 0.89], [-5.036, 6.294, 0.89], [-5.036, 8.812, 0.89], [0.0, 1.259, 0.89], [-1.259, 3.777, 1.78], [-1.259, 6.294, 1.78], [-6.294, 6.294, 1.78], [1.259, 3.777, 1.78], [-1.259, 1.259, 1.78], [-3.777, 3.777, 1.78], [-3.777, 6.294, 1.78], [-3.777, 8.812, 1.78], [-1.259, 5.036, 2.67], [-1.259, 7.553, 2.67], [-6.294, 7.553, 2.67], [1.259, 5.036, 2.67], [-1.259, 2.518, 2.67], [-3.777, 5.036, 2.67], [-3.777, 7.553, 2.67], [-6.294, 5.036, 2.67], [0.0, 2.518, 3.561], [0.0, 5.036, 3.561], [-5.036, 5.036, 3.561], [-5.036, 7.553, 3.561], [-7.553, 5.036, 3.561], [-2.518, 2.518, 3.561], [-2.518, 5.036, 3.561], [-2.518, 7.553, 3.561], [-0.001, 3.775, 4.436], [0.005, 6.294, 4.44], [-2.521, 3.788, 4.446], [-0.006, 1.252, 4.448], [-5.042, 8.8, 4.445], [-2.515, 6.304, 4.454], [-5.044, 6.292, 4.461], [-5.031, 3.777, 4.466], [-1.259, 3.803, 5.316], [-1.257, 1.253, 5.323], [1.254, 3.742, 5.325], [-1.246, 6.314, 5.333], [-3.78, 6.302, 5.348], [-3.759, 3.786, 5.364], [-6.315, 6.28, 5.366], [-3.798, 8.809, 5.355], [-1.267, 2.563, 6.174], [1.255, 4.967, 6.182], [-1.245, 5.074, 6.223], [-3.746, 2.519, 6.249], [1.216, 2.49, 6.255], [-3.749, 5.055, 6.245], [-6.31, 5.019, 6.262], [-3.789, 7.564, 6.243], [0.034, 4.991, 7.084], [-0.079, 2.52, 7.121], [-2.454, 2.504, 7.128], [-2.48, 5.129, 7.135], [-2.509, 7.601, 7.122], [-5.013, 5.036, 7.141], [2.455, 4.994, 7.186], [-5.095, 7.514, 7.192], [0.454, 6.261, 7.858], [-0.473, 1.259, 7.915], [-0.183, 3.792, 7.968], [-4.887, 3.796, 7.942], [-2.485, 6.366, 7.96], [-5.123, 6.229, 8.043], [-5.111, 8.754, 8.017], [-2.253, 3.861, 8.857], [-1.002, 6.436, 9.345], [-5.87, 5.977, 9.395], [-4.835, 8.497, 9.501], [-3.702, 6.244, 9.79], [0.372, 4.152, 10.007], [-5.048, 3.719, 9.921], [-0.821, 1.642, 9.976], [-7.071, 4.715, 11.252], [-5.822, 7.22, 11.236], [-3.049, 2.826, 11.404], [-0.793, 3.233, 11.565], [-1.788, 5.231, 11.414], [0.437, 5.798, 11.565], [-4.47, 5.021, 12.191], [-3.245, 7.504, 12.214], [0.906, 4.086, 12.926], [-0.365, 1.57, 12.923], [-4.011, 3.248, 13.441], [-2.73, 5.749, 13.451], [-1.775, 3.758, 13.786], [-0.521, 6.286, 13.752], [-6.544, 4.413, 13.949], [-5.3, 6.938, 13.953], [-3.934, 4.768, 15.039], [-2.692, 7.287, 15.033], [1.368, 5.421, 15.249], [0.112, 2.904, 15.25], [-6.493, 5.946, 15.555], [-5.232, 8.465, 15.553], [-1.326, 5.117, 16.092], [-2.589, 2.596, 16.094], [-6.019, 4.177, 16.796], [-4.757, 6.696, 16.793], [-0.835, 3.338, 17.314], [0.422, 5.854, 17.32], [1.366, 3.866, 17.627], [0.106, 1.348, 17.625], [-3.411, 4.532, 17.847], [-2.151, 7.046, 17.834], [-0.812, 4.879, 18.908], [-2.061, 2.36, 18.906], [-5.566, 5.527, 19.134], [-4.304, 8.057, 19.128], [-3.364, 6.073, 19.441], [-4.632, 3.545, 19.43], [1.821, 5.208, 19.953], [0.563, 2.689, 19.939]]}}], "run_times": ["structure search with the learned potential PET-MAD (221 atoms): 1,638 s on 16 vCPUs (AMD EPYC).", "r²SCAN relaxation in our DFT code (221 atoms): 421 s on 16 vCPUs (AMD EPYC).", "r²SCAN single point in our DFT code (221 atoms): 888 s on 16 vCPUs (AMD EPYC)."]}